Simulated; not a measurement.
{"formula": "Yb2CuWO6", "space_group": "C2/m", "property": "band gap", "method": {"name": "HSE06, without phonons or spin–orbit coupling", "program": "The DFT code, with its own PAW data", "known_error": "We have no test on such magnets, and in our tests on 44 magnetic insulators of 3d metals HSE06 missed the measured gap by 0.7 eV on average."}, "notes": ["HSE06 with spin–orbit coupling isn't set up here for magnets.", "Spin–orbit coupling, which is left out, splits a partly filled f shell, and may change this gap markedly.", "The remaining notes are on the crystal's structure and ground state.", "r²SCAN binds trivalent Yb too weakly, by about 0.6 eV for each Yb atom beyond its usual error, and divalent YbCl₂ by 0.4, in our tests against measurement. It also puts Yb's filled 4f levels too high, which narrows the gap of a compound of divalent Yb or closes it. r²SCAN binds monovalent Cu in oxides too weakly against divalent Cu and the metal, by about 0.1 eV for each Cu atom in our test against measurement. So it makes Cu₂O unstable against CuO and Cu, though the real one is stable.", "r²SCAN+U can choose the wrong magnetic order, or give one to a crystal that really has none."], "caution": "The crystal's structure or ground state is in some doubt; see the notes after the results.", "values": {"band_gap_eV": 0.14, "gap_type": null, "least_direct_gap_eV": null, "band_gap_with_spin_orbit_eV": null, "sizes_of_the_largest_moments_within_atomic_spheres_μB": {"Yb": 0.54}}, "structure": {"cell": {"a": 9.854, "b": 5.387, "c": 5.304, "beta": 118.55}, "sites": [["Yb", "4i", 0.2435, 0, 0.711], ["Cu", "2a", 0, 0, 0], ["W", "2d", 0, 0.5, 0.5], ["O", "4i", 0.3015, 0, 0.1657], ["O", "8j", 0.078, 0.2523, 0.3365]], "relaxed_in": "r²SCAN+U (U = 3 eV on W)", "starting_structure": "a calculated one from the Alexandria database"}, "ground_state": {"method": "r²SCAN+U", "program": "dft", "energy_above_hull_meV_per_atom": 198, "band_gap_eV": 0.0, "band_gap_with_spin_orbit_eV": 0.0, "magnetic_order": "ferromagnetic", "kind_of_order_is_decided_in_this_method": false}, "notes_on_the_results": {"notes": ["By itself the majority spin has a gap of 1.66 eV, and the minority spin one of 0.14.", "The band edges were sought over the whole zone, but the least direct gap wasn't.", "HSE06's state is the lowest that the DFT code found in a search among other orbitals, spin states and valences, in the ground state's cell and magnetic order.", "It lies 2.1 meV per atom below the state that HSE06 reaches without a search, which has no gap.", "Its electrons have less symmetry than the structure, which wasn't relaxed in that state.", "A distortion would probably widen the gap.", "The search can miss a lower state, and doesn't try orders of the charges or orbitals that need a larger cell.", "The gap is from a k-mesh of 125 points, and changes by under 1% on one of 343.", "The remaining notes are on the crystal's structure and ground state.", "The magnetic order is undecided, since the states that were compared may fill their orbitals differently.", "The crystal comes out as a metal with its U, which suits insulators: a U favours moments, and an order of charges or orbitals that would open a gap can be missed."]}, "run_times": {"this_property": ["HSE06 single point (10 atoms, 5×5×5 k-mesh, spin-polarised): 2.2 min on 16 vCPUs (Intel Xeon).", "HSE06 search for a lower state of the electrons (10 atoms, 5×5×5 k-mesh, spin-polarised): 17 min on 16 vCPUs (Intel Xeon).", "HSE06 single point with a search for the band edges (10 atoms, 5×5×5 k-mesh, spin-polarised): 36 s on 16 vCPUs (Intel Xeon).", "HSE06 single point with a search for the band edges, on a denser k-mesh (10 atoms, 7×7×7 k-mesh, spin-polarised): 2.0 min on 16 vCPUs (Intel Xeon).", "Together these used 5.9 vCPU-hours."]}}